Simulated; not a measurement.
{"formula": "Ca2MgRh4Ga3", "space_group": "P-4m2", "property": "plasma frequency and Fermi velocity", "method": {"name": "r²SCAN", "program": "The DFT code and BoltzTraP2 26.3.1", "known_error": "In our tests on 28 metals, its plasma frequencies missed the measured ones by 13% in the median and were mostly too high, most of all in the magnets Fe and FeSn, at 1.7 and 2.6 times the measured."}, "notes": ["BoltzTraP2 interpolated the bands from 126 irreducible k-points. The sums over the Fermi surface are at 300 K, without spin–orbit coupling. The plasma frequency is Drude's, unscreened. All electrons are taken to have one mean free path λ, which isn't calculated. Correlations that make electrons heavier are left out."], "values": {"plasma_frequency_eV": 3.28, "rms_fermi_velocity_1e5_m_per_s": 5.07, "resistivity_times_mean_free_path_1e-16_ohm_m2": 24.4, "lowest_plasma_frequency_eV": 2.57, "highest_plasma_frequency_eV": 3.58, "resistivity_times_mean_free_path_along_best_axis_1e-16_ohm_m2": 20.4, "resistivity_times_mean_free_path_along_worst_axis_1e-16_ohm_m2": 39.9}, "structure": {"cell": {"a": 4.26, "c": 10.098}, "sites": [["Ca", "2g", 0, 0.5, 0.265], ["Mg", "1a", 0, 0, 0], ["Rh", "1c", 0.5, 0.5, 0.5], ["Rh", "1d", 0, 0, 0.5], ["Rh", "2g", 0, 0.5, 0.8648], ["Ga", "1b", 0.5, 0.5, 0], ["Ga", "2g", 0, 0.5, 0.6218]], "relaxed_in": "r²SCAN", "starting_structure": "a calculated one from the Alexandria database"}, "ground_state": {"method": "r²SCAN", "program": "dft", "energy_above_hull_meV_per_atom": 60, "magnetic_order": "none"}, "notes_on_the_results": {"notes": ["The plasma frequency is 3.58 eV in the ab plane and 2.57 along c, with a root mean square of 3.28. On their own k-mesh, these sums have 0.29 states per eV and atom at the Fermi level.", "The resistivity times λ is 20.4 × 10⁻¹⁶ Ω m² in the ab plane and 39.9 along c, with a harmonic mean of 24.4."]}, "run_times": {"this_property": ["r²SCAN single point with band energies (10 atoms, 256 k-points, bands at 50 k-points): 25 s on 4 vCPUs (AMD EPYC).", "r²SCAN single point with band energies, 2 runs (10 atoms, 256 k-points): 17 s (bands at 126 k-points) and 35 s (bands at 320 k-points) on 16 vCPUs.", "BoltzTraP2, band interpolation and Boltzmann transport, 2 runs (10 atoms, 8 bands): 4 s (50 irreducible k-points) and 5 s (126 irreducible k-points) on 4 vCPUs (AMD EPYC).", "Together these used 16 vCPU-minutes."]}}